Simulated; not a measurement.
{"formula": "KFe2Mo2O10H3", "space_group": "C2/m", "property": "electric field gradients and quadrupole couplings", "method": {"name": "r²SCAN+U (U = 2.5 eV on Fe and 2.7 eV on Mo)", "program": "dft", "known_error": "In our tests on 74 crystals, none a known magnet or with a U, 83 quadrupole couplings lay typically 10% from the measured ones, but small ones can be far off, and in four salts with nearly degenerate d orbitals Fe's Mössbauer splittings were mostly 1.6 to 3 times too large."}, "notes": ["The gradients are for atoms at rest. Vzz is the tensor's principal value of largest size. A coupling is the size of eQVzz/h, for the isotope's tabulated quadrupole moment Q (Stone, IAEA, INDC(NDS)-0833, 2021). A site's number counts its element's sites in the structure's order.", "The gradients are those of the magnetic state, whose order, uneven filling of the orbitals or slight distortion can give a site a gradient or an asymmetry that the structure's symmetry forbids. Where it makes a site's atoms differ, the largest is given. An NQR line leaves out the hyperfine field of that order, which would split it.", "Our tests had no ²H. Where water or a CH₃, NH₃ or NH₄ group turns, a measured coupling is an average, and can be far smaller.", "The remaining notes are on the crystal's structure and ground state.", "In our tests on oxides, the gap in r²SCAN with a U missed measured ones by 0.5 eV on average, and was about as often too wide as too narrow.", "r²SCAN+U can choose the wrong magnetic order, or give one to a crystal that really has none."], "caution": "Some of these results are doubtful; see the notes after them.", "structure": {"cell": {"a": 9.557, "b": 6.645, "c": 7.829, "beta": 116.21}, "sites": [["K", "2a", 0, 0, 0], ["Fe", "4f", 0.25, 0.25, 0.5], ["Mo", "4i", 0.4203, 0, 0.2182], ["O", "4i", 0.1423, 0, 0.5751], ["O", "4i", 0.2825, 0, 0.9817], ["O", "4i", 0.3189, 0, 0.366], ["O", "8j", 0.0395, 0.2832, 0.2634], ["H", "2c", 0, 0, 0.5], ["H", "4i", 0.177, 0, 0.7124]], "relaxed_in": "r²SCAN+U (U = 2.5 eV on Fe and 2.7 eV on Mo)", "starting_structure": "a calculated one from the Materials Cloud three-dimensional crystals database, as copied in the data set Massive Atomic Diversity"}, "values": {"sites": {"K": {"Vzz_1e21_V_per_m2": -1.72, "asymmetry": 0.92, "Vzz_axis": "at 47° to its shortest bond (to O)", "isotope": "39K", "quadrupole_coupling_size_MHz": 2.5, "highest_NQR_line_MHz": 1.42}, "Fe": {"Vzz_1e21_V_per_m2": 17.0, "asymmetry": 0.47}, "Mo": {"Vzz_1e21_V_per_m2": -2.39, "asymmetry": 0.07, "isotope": "95Mo", "quadrupole_coupling_size_MHz": 1.27, "highest_NQR_line_MHz": 0.381}, "O1": {"Vzz_1e21_V_per_m2": 9.35, "asymmetry": 0.54, "isotope": "17O", "quadrupole_coupling_size_MHz": 5.79, "highest_NQR_line_MHz": 1.65}, "O2": {"Vzz_1e21_V_per_m2": 1.57, "asymmetry": 0.39, "isotope": "17O", "quadrupole_coupling_size_MHz": 0.971, "highest_NQR_line_MHz": 0.283}, "O3": {"Vzz_1e21_V_per_m2": -2.95, "asymmetry": 0.81, "isotope": "17O", "quadrupole_coupling_size_MHz": 1.83, "highest_NQR_line_MHz": 0.498}, "O4": {"Vzz_1e21_V_per_m2": 2.84, "asymmetry": 0.21, "isotope": "17O", "quadrupole_coupling_size_MHz": 1.76, "highest_NQR_line_MHz": 0.524}, "H1": {"Vzz_1e21_V_per_m2": -0.22, "asymmetry": 0.63, "isotope": "2H", "quadrupole_coupling_size_MHz": 0.015, "highest_NQR_line_MHz": 0.014}, "H2": {"Vzz_1e21_V_per_m2": 3.76, "asymmetry": 0.03, "isotope": "2H", "quadrupole_coupling_size_MHz": 0.26, "highest_NQR_line_MHz": 0.197}}}, "ground_state": {"method": "r²SCAN+U", "program": "dft", "energy_above_hull_meV_per_atom": 14, "magnetic_order": "antiferromagnetic"}, "notes_on_the_results": {"notes": ["Where the asymmetry is near 1, Vzz's sign and axis say little.", "The remaining notes are on the crystal's structure and ground state.", "The electrons with a U may settle in several states, and this is the lowest that a search found in this cell."]}, "run_times": {"this_property": ["r²SCAN+U single point with electric field gradients (18 atoms, 189 k-points, spin-polarised): 40 s on 16 vCPUs (AMD EPYC)."]}}